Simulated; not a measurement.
{"title": "Selective deposition: Ru(tmm)(CO)₃ [tricarbonyl(trimethylenemethane)ruthenium] on a layer of the inhibitor AcOH [acetic acid] on amorphous Al₂O₃ with 7.2 OH per nm²", "layer": {"each_molecule_binds_by": "AcOH + OH* → C₂H₃O₂* + H₂O", "molecules_in_the_full_cell": 6, "molecules_per_nm2": 5.4, "note": "The layer is taken as given here, whether or not it would form and last at a process's temperature."}, "notation": "A star marks what is bound to the surface, and an inhibitor's group is written as its formula in square brackets.", "series": [{"series": "Selective deposition: Ru(tmm)(CO)₃ [tricarbonyl(trimethylenemethane)ruthenium] on a layer of AcOH [acetic acid] on each surface", "what_changes": "the surface"}, {"series": "Selective deposition: each precursor on a layer of AcOH [acetic acid] on amorphous Al₂O₃ with 7.2 OH per nm²", "what_changes": "the precursor"}, {"series": "Selective deposition: Ru(tmm)(CO)₃ [tricarbonyl(trimethylenemethane)ruthenium] on a layer of each inhibitor on amorphous Al₂O₃ with 7.2 OH per nm²", "what_changes": "the inhibitor"}], "method": {"slab": "The slab was cut from a glass that the learned potential PET-MAD-S 1.6 quenched from the melt, and that r²SCAN+rVV10 relaxed to zero stress. Its lower part is held, and carries three split water molecules. That potential placed the water, and annealed the slab, and r²SCAN+rVV10 then chose among several forms. Learned potentials proposed the layer's packing. For this record DFT relaxed all but the 52 held atoms of the slab's 141 (Al₃₆C₁₂H₂₆O₆₇), in a periodic cell of 10.36 by 10.70 Å at 90° (1.11 nm²) that is 32.5 Å high. Those atoms and that height are the full layer's.", "dft": "Plane-wave PAW DFT, with a cutoff of 540 eV (around which the plane waves fade out), the Γ point alone, Gaussian smearing of 0.01 eV and a dipole correction. Each gas is one molecule in a box, at the same cutoff. Structures were converged on r²SCAN+rVV10's own forces, to 0.05 eV/Å, or at worst 0.1, unless a doubt says otherwise, by our optimiser, in which a learned potential only chooses the next point. Each energy is then a single point with a search for lower electronic states, magnetic ones included. The values in HSE06-D3(BJ), optB88-vdW, rev-vdW-DF2 and ωB97M-V are such single points on r²SCAN+rVV10's structures, and not those methods' own minima or saddles.", "search": "The structures were proposed by the potential PET-MAD (PET-MAD-S 1.6, learned from r²SCAN without spin), with D3(BJ) added. For binding, the whole precursor was dropped on the layer from up to 32 starts, and the lowest were briefly annealed with the layer. A reaction's own start counts as bound too, unless the potential's way in to it has a hump that would hinder it. A lower start behind such a hump is noted, or listed as a reaction if it binds by over 1.8 eV. Each search's energies count from the lowest, in DFT, of a few forms of the layer alone, among them any lower one that it had itself made. These reactions were searched, unless a note says otherwise: the sort that is fastest on the clean face and up to two others, at the roomiest places that the layer leaves, and the likeliest of a few sorts of attack on the inhibitor. For each, the precursor was lowered into the layer from up to 32 starts, held with its bonds half made, and annealed. The lowest structures were climbed to saddles, or scanned along those bonds. Where the top was low, the precursor was also drawn back out by stages, to look for a higher point on its way in. DFT then converged the best path's top and its products, but didn't follow the path between them. A saddle has a negative curvature in DFT along the reacting bonds, and may have soft unstable motions besides. Where none was reached, the top is a structure that springs held, without the springs' energy, which can lie above or below the true saddle. Where the way in has a top too, the values are for the one whose free energy at 500 K is estimated to be higher, and each rate takes whichever is higher by its own method and temperature. A second learned potential also annealed some of the best structures, and its structure is used where DFT found that clearly lower. A lower pose or path, or another reaction altogether, may exist.", "states": "All of these are r²SCAN+rVV10's, unless a key names another method. An atom's number is its place in the cell, and a bonded neighbour is any atom within about 1.3 times the sum of the covalent radii, which at a saddle can be a mere contact. Energies count from the surface before the step, with any arriving gas far away. A slab's gap and edges are those of the whole thin slab at its k-points, surface states and underside included, so they aren't the material's own. The dipole is the whole cell's, and is positive where its positive end is on top. The room above a site is the mean distance to the inhibitors' nearest heavy atom from points 1.5, 3 and 4.5 Å above it, each counted up to 6 Å. Positions are those of the precursor and the atoms that hold it, with the vacuum along +z.", "rates": "Rates are by transition-state theory, from each named method's energies on r²SCAN+rVV10's structures, with a value for each temperature. The spread is the range of the methods' logarithms. rev-vdW-DF2 and optB88-vdW are close kin, so their agreement shows little. Gases are ideal, with their translation, rigid rotation, symmetry number and spin. Estimated vibrations come from a rule of ours, which turns a gas's rigid motions into soft vibrations and is fitted to calculated ones, so their prefactors are only typical ones. On 919 calculated states, most of them outside that fit, it misses the free energy's thermal part by 12% on average (about 13-fold in a rate at 280 °C), and by far more with bulky ligands, so it's shifted to match a like calculated state where there is one. For a bulky precursor that is bonded or reacting on an insulator's layer, that shift instead comes from fits of ours to how tightly its structure is held, made on about 4,000 calculated states. With each face left out in turn, they miss those states' thermal part by 5% on average (about threefold in a rate at 250 °C). They're less sure in the most crowded states, and at a top that is no saddle. Every site is taken to cover 0.2 nm², to match the calculated one, to ignore its neighbours and to trap each molecule that strikes it while it's empty. Desorption follows from that by detailed balance. “At once” marks a constant over kT/h, about 10¹³ s⁻¹, where this theory fails and no spread is given. A reaction's rate is how fast an unreacted site is converted for good, if that were its only reaction. A product can fall back until its by-product leaves, or until a further step uses it up, which is assumed to take a second. Only the time that a site spends unreacted is counted, so a rate can exceed that step's. The rate includes the wait for a molecule, so it can't exceed the collisions, and methods that all reach that limit may still differ on the barrier. Tunnelling, other conformers and a weakly bound molecule's free gliding are left out, so the spread isn't the whole error. These are single steps on an ideal face, and not rates of growth."}, "known_errors": ["This method's transition states missed our check against measurements: r²SCAN+rVV10 put 18 of 19, mostly of small molecules on silicon and metals, lower against the gas than experiments do, and was off by 0.38 eV on average (76% of their mean size, or 3.7 decades in a rate at 250 °C), and rev-vdW-DF2 by 0.30 eV (59%). A second check judged r²SCAN+rVV10's mean errors by pass marks that we fixed beforehand. Its measurements are mostly of small molecules, and its desorptions mostly of weakly bound ones, near 200 K. The 55 free-energy barriers to desorption from metals were 22% off, mostly too high, which passes, but is no better than guessing one value for all (rev-vdW-DF2 was 30% off, mostly too low, and misses). Without Au and Ag r²SCAN+rVV10's error is 32%, which would miss. The 31 on bare oxides and graphite were 18% off, which passes (rev-vdW-DF2 was 29% off, and misses). The 20 prefactors of desorption were 1.5 decades off, mostly too high, which only just passes, but is no better than guessing one value for all. The 16 free-energy barriers to a first reaction on metals were 26% off, mostly too low, which misses (rev-vdW-DF2 was 26% off, mostly too low, and misses). The 14 free-energy barriers to a layer's decomposition on metals were 51% off, mostly too high, which misses, and is no better than guessing one value for all (rev-vdW-DF2 was 50% off, and misses). The worst was four times too high, in a perfect layer that left its fragments no free site, and 3 more layers gave no value. The 10 chances that a precursor reacts at a collision were 4.2 decades off, too high in 8, which misses, and is no better than guessing one value for all (rev-vdW-DF2 was 4.0 decades off, too high in 8, and misses). About half of those references are our estimates from the dose that saturates a face, whereas the calculation is for its best site. The 12 chances that H₂ or CH₄ reacts at a collision with a metal were 1.6 decades off, too high in 12, which passes (rev-vdW-DF2 was 1.0 decades off, too high in 10, and passes). The 43 full layers' densities were 27% off, which misses. On metals the outcome was right for 42 of 43 molecules that react on heating, and 18 of 27 that leave whole, which misses. Another 5 of its slowest cases hadn't ended. No rate was checked for a precursor of Mo, Ru or Hf, on a native oxide, or for any precursor on a layer.", "The layer is one packing in a small periodic cell, on an ideal slab, and a missing molecule repeats in every cell. A real layer has a range of gaps, and boundaries and dirt, and can spread aside to make room. A co-reactant can also change it, as by hydrolysing a silane's remaining ligands. So these numbers don't say whether a real film grows. No barrier in a layer has been checked against a measurement.", "Forty cases on layers were searched again, from another seed and with twice the effort. In r²SCAN+rVV10, 76 bound states moved by 0.06 eV on average (5% of the binding), and three were lower by 0.2 to 0.9 eV. 126 reactions' tops moved by 0.15 eV (13% of their mean distance from the gas's level): 12 were lower by 0.2 to 1.3 eV, and 14 higher by 0.2 to 1.0. So the fastest rate at 250 °C moved over a hundredfold on 17 of 75 faces. Both searches share their potentials and their rules for sites, and can miss the same path.", "Outside the rates, energies are electronic ones, extrapolated to no smearing, with no zero-point, thermal or entropy terms and no spin–orbit coupling. They hold for this slab and coverage, and the slab's size wasn't varied for this case.", "These are calculated steps on ideal slabs, and no forecast of whether or where a film grows, even where the methods agree. A rule that we built on such steps called 22 of 50 published cases of selective deposition rightly (44%), where always saying “no selectivity” gets 25.", "The Al₂O₃ slab isn't in its lowest form. The values here count from the slab as it was prepared, unless they say otherwise."], "doubts": ["This is one patch of 1.1 nm² of one glass, whose sites differ from each other and from other patches'."], "on_the_full_layer": {"the_layer_alone": {"room_above_the_roomiest_site_Å": 2.9, "gap_eV": {"r²SCAN+rVV10": 4.34, "HSE06-D3(BJ)": 5.64}, "band_edges_from_the_vacuum_eV": {"r²SCAN+rVV10": {"highest_filled": -5.87, "lowest_empty": -1.53}, "HSE06-D3(BJ)": {"highest_filled": -6.76, "lowest_empty": -1.12}}, "dipole_e_Å": 0.2}, "binding": {"value": {"quantity": "adsorption energy of the whole precursor, which is negative where it binds", "eV": {"r²SCAN+rVV10": -0.55, "HSE06-D3(BJ)": -0.51, "optB88-vdW": -0.7, "rev-vdW-DF2": -0.43, "ωB97M-V": -0.6}, "agreement": "The slab's 5 methods with dispersion agree on the sign, and span 0.27 eV, or 49% of r²SCAN+rVV10's value."}, "held_by": "no bond or hydrogen bond, going by distances", "shortest_distances_Å": {"its O to the face's Al": 3.27}, "height_of_its_Ru_above_the_undisturbed_layer's_highest_heavy_atom_Å": 2.2, "bader_charge_of_the_bound_molecule_e": -0.02, "notes_on_the_results": {"doubts": ["The search met a form of the layer that lies 0.28 eV below the one that it was given, and its energies count from that."]}}, "reactions": [{"sort": "addition of the face's O–H to its tmm ligand and its Ru", "equation": "O–H* + Ru(tmm)(CO)₃ → O–Ru(CO)₃(tmm·H)*"}, {"sort": "loss of its CO to the gas", "equation": "Ru(tmm)(CO)₃ → Ru(tmm)(CO)₂* + CO", "outcome": "DFT converged a saddle.", "doubts": ["Its way in between the inhibitors wasn't followed all the way from the gas, and may have a higher point.", "Some of these results are doubtful; see the notes after them."], "values": [{"quantity": "energy of the saddle, from the layer and the gas apart", "eV": {"r²SCAN+rVV10": 2.51, "HSE06-D3(BJ)": 2.72, "optB88-vdW": 2.29, "rev-vdW-DF2": 2.62, "ωB97M-V": 2.26}, "agreement": "The slab's 5 methods with dispersion agree on the sign, and span 0.46 eV, or 18% of r²SCAN+rVV10's value."}, {"quantity": "barrier, from the bound precursor to the saddle", "eV": {"r²SCAN+rVV10": 3.06, "HSE06-D3(BJ)": 3.23, "optB88-vdW": 2.99, "rev-vdW-DF2": 3.05, "ωB97M-V": 2.86}, "agreement": "The slab's 5 methods with dispersion span 0.37 eV, or 12% of r²SCAN+rVV10's value."}, {"quantity": "that top less the same reaction's on the clean face, each from its own reactants apart, in its own cell and at its own best site, which needn't be the same one", "eV": {"r²SCAN+rVV10": 1.72, "HSE06-D3(BJ)": 1.97, "optB88-vdW": 1.72, "rev-vdW-DF2": 1.75, "ωB97M-V": 1.56}, "agreement": "The slab's 5 methods with dispersion agree on the sign, and span 0.41 eV, or 24% of r²SCAN+rVV10's value."}, {"quantity": "reaction energy with all the products on the surface, from the layer and the gas apart", "eV": {"r²SCAN+rVV10": 1.79, "HSE06-D3(BJ)": 1.99, "optB88-vdW": 1.6, "rev-vdW-DF2": 1.94, "ωB97M-V": 1.45}, "agreement": "The slab's 5 methods with dispersion agree on the sign, and span 0.54 eV, or 30% of r²SCAN+rVV10's value."}, {"quantity": "reaction energy with its last product in the gas, from the layer and the gas apart", "eV": {"r²SCAN+rVV10": 1.96, "HSE06-D3(BJ)": 2.16, "optB88-vdW": 1.82, "rev-vdW-DF2": 2.1, "ωB97M-V": 1.62}, "agreement": "The slab's 5 methods with dispersion agree on the sign, and span 0.54 eV, or 28% of r²SCAN+rVV10's value."}], "states": [{"state": "the reaction's top", "energy_eV": 2.51, "lengths_Å": {"Ru142–O71": 2.85, "Ru142–C153": 2.86}, "height_of_its_Ru_above_the_undisturbed_layer's_highest_heavy_atom_Å": 1.7, "other_changes_among_the_surface's_own_bonds": "Al86–O124 formed, and O71–Al86 parted", "bonded_neighbours_Å": {"O71": "H98 0.97, Al87 1.79", "Ru142": "C157 1.87, C155 1.88, C144 2.07, C146 2.13, C145 2.25, C143 2.31", "C153": "O154 1.13"}, "bader_charges_e": {"O71": -1.41, "Ru142": 0.89, "C153": 1.16}, "gap_eV": {"r²SCAN+rVV10": 2.93, "HSE06-D3(BJ)": 3.85}, "dipole_e_Å": -0.27}, {"state": "the products on the surface", "energy_eV": 1.79, "lengths_Å": {"Ru142–O71": 2.28, "Ru142–C153": 5.42}, "height_of_its_Ru_above_the_undisturbed_layer's_highest_heavy_atom_Å": 1.1, "other_changes_among_the_surface's_own_bonds": "Al86–O124 formed, and O71–Al86 parted", "bonded_neighbours_Å": {"O71": "H98 0.97, Al87 1.83, Ru142 2.28", "Ru142": "C157 1.86, C155 1.88, C144 2.07, C146 2.17, C145 2.26, C143 2.27, O71 2.28", "C153": "O154 1.13"}, "bader_charges_e": {"O71": -1.37, "Ru142": 0.94, "C153": 1.19}, "gap_eV": {"r²SCAN+rVV10": 2.94, "HSE06-D3(BJ)": 3.9}, "dipole_e_Å": -0.41}, {"state": "the surface without what leaves", "energy_eV": 1.96, "lengths_Å": {"Ru142–O71": 2.28}, "height_of_its_Ru_above_the_undisturbed_layer's_highest_heavy_atom_Å": 1.1, "other_changes_among_the_surface's_own_bonds": "Al86–O124 formed, and O71–Al86 parted", "bonded_neighbours_Å": {"O71": "H98 0.97, Al87 1.83, Ru142 2.28", "Ru142": "C157 1.86, C155 1.88, C144 2.07, C146 2.16, C145 2.25, C143 2.27, O71 2.28"}, "bader_charges_e": {"O71": -1.37, "Ru142": 0.93}, "gap_eV": {"r²SCAN+rVV10": 2.92, "HSE06-D3(BJ)": 3.88}, "dipole_e_Å": -0.42}], "notes_on_the_results": {"doubts": ["Its saddle wasn't followed down to the reactants and the products.", "The search met a form of the layer that lies 0.28 eV below the one that it was given, and its energies count from that.", "The search drew one of the face's own O atoms 2.2 Å up, and the energies include that. No barrier to that was calculated.", "The search drew one of the face's own O atoms 2.2 Å up in the products, and the energies include that. No barrier to that was calculated."]}}, {"sort": "an attack at a lone pair of the inhibitor's O", "equation": "[C₂H₃O₂]* + Ru(tmm)(CO)₃ → [C₂H₃O₂]Ru(tmm)(CO)₂* + CO", "outcome": "DFT converged a saddle. On the way in between the inhibitors, the potential found no hump that lay above both its own top of the reaction and a level 1.1 eV under the gas.", "doubts": ["Some of these results are doubtful; see the notes after them."], "values": [{"quantity": "energy of the saddle, from the layer and the gas apart", "eV": {"r²SCAN+rVV10": 1.22, "HSE06-D3(BJ)": 1.29, "optB88-vdW": 1.01, "rev-vdW-DF2": 1.34, "ωB97M-V": 1.0}, "agreement": "The slab's 5 methods with dispersion agree on the sign, and span 0.34 eV, or 28% of r²SCAN+rVV10's value."}, {"quantity": "barrier, from the bound precursor to the saddle", "eV": {"r²SCAN+rVV10": 1.77, "HSE06-D3(BJ)": 1.8, "optB88-vdW": 1.71, "rev-vdW-DF2": 1.77, "ωB97M-V": 1.6}, "agreement": "The slab's 5 methods with dispersion span 0.20 eV, or 11% of r²SCAN+rVV10's value."}, {"quantity": "reaction energy with all the products on the surface, from the layer and the gas apart", "eV": {"r²SCAN+rVV10": 0.64, "HSE06-D3(BJ)": 0.63, "optB88-vdW": 0.43, "rev-vdW-DF2": 0.74, "ωB97M-V": 0.36}, "agreement": "The slab's 5 methods with dispersion agree on the sign, and span 0.38 eV, or 59% of r²SCAN+rVV10's value."}, {"quantity": "reaction energy with its last product in the gas, from the layer and the gas apart", "eV": {"r²SCAN+rVV10": 0.79, "HSE06-D3(BJ)": 0.79, "optB88-vdW": 0.64, "rev-vdW-DF2": 0.89, "ωB97M-V": 0.5}, "agreement": "The slab's 5 methods with dispersion agree on the sign, and span 0.39 eV, or 49% of r²SCAN+rVV10's value."}], "states": [{"state": "the reaction's top", "energy_eV": 1.22, "lengths_Å": {"Ru142–O103": 2.71, "Ru142–C153": 2.8}, "height_of_its_Ru_above_the_undisturbed_layer's_highest_heavy_atom_Å": 1.9, "bonded_neighbours_Å": {"O103": "C101 1.23", "Ru142": "C155 1.87, C157 1.89, C144 2.07, C146 2.13, C143 2.26, C145 2.32", "C153": "O154 1.14"}, "bader_charges_e": {"O103": -1.25, "Ru142": 0.89, "C153": 1.16}, "gap_eV": {"r²SCAN+rVV10": 3.0, "HSE06-D3(BJ)": 3.91}, "dipole_e_Å": -0.13}, {"state": "the products on the surface", "energy_eV": 0.64, "lengths_Å": {"Ru142–O103": 2.2, "Ru142–C153": 5.99}, "height_of_its_Ru_above_the_undisturbed_layer's_highest_heavy_atom_Å": 1.5, "bonded_neighbours_Å": {"O103": "C101 1.23, Ru142 2.20", "Ru142": "C155 1.87, C157 1.87, C144 2.07, C146 2.16, C143 2.26, C145 2.26, O103 2.20", "C153": "O154 1.13"}, "bader_charges_e": {"O103": -1.23, "Ru142": 0.95, "C153": 1.2}, "gap_eV": {"r²SCAN+rVV10": 3.39, "HSE06-D3(BJ)": 4.27}, "dipole_e_Å": -0.33}, {"state": "the surface without what leaves", "energy_eV": 0.79, "lengths_Å": {"Ru142–O103": 2.21}, "height_of_its_Ru_above_the_undisturbed_layer's_highest_heavy_atom_Å": 1.5, "bonded_neighbours_Å": {"O103": "C101 1.23, Ru142 2.21", "Ru142": "C157 1.87, C155 1.87, C144 2.07, C146 2.16, C143 2.25, C145 2.26, O103 2.21"}, "bader_charges_e": {"O103": -1.23, "Ru142": 0.95}, "gap_eV": {"r²SCAN+rVV10": 3.36, "HSE06-D3(BJ)": 4.25}, "dipole_e_Å": -0.35}], "positions_Å": {"the reaction's top": "C101 11.89 2.54 17.89; O103 12.65 3.28 18.50; Ru142 12.19 3.46 21.17; C143 11.44 1.46 21.88; C144 11.02 2.59 22.64; C145 10.04 3.44 22.05; C146 12.09 3.30 23.29; H147 12.22 0.82 22.29; H148 10.73 0.98 21.22; H149 9.77 4.36 22.55; H150 9.30 2.99 21.40; H151 11.86 4.23 23.80; H152 12.91 2.73 23.72; C153 10.22 4.40 19.41; O154 9.61 5.36 19.43; C155 13.98 2.93 21.05; O156 15.07 2.57 21.12; C157 12.52 5.32 21.10; O158 12.73 6.45 21.15"}, "notes_on_the_results": {"doubts": ["Its saddle wasn't followed down to the reactants and the products.", "The search met a form of the layer that lies 0.28 eV below the one that it was given, and its energies count from that."]}}], "rates": {"celsius": [150, 250, 350], "gas_pressure_Pa": 10, "log10_collisions_with_a_site_per_second": [4.2, 4.2, 4.1], "the_whole_molecule": {"vibrations": "estimated", "entropy_of_adsorption_J_per_mol_K_at_250_C_and_1_bar": -184, "desorption": {"log10_rate_constant_per_second": {"r²SCAN+rVV10": [12.3, "at once", "at once"], "rev-vdW-DF2": ["at once", "at once", "at once"], "optB88-vdW": [10.6, 11.9, 12.8], "HSE06-D3(BJ)": [12.8, "at once", "at once"], "ωB97M-V": [11.7, 12.9, "at once"]}}, "log10_share_of_sites_taken_if_it_did_not_react": {"r²SCAN+rVV10": [-8.1, -9.2, -9.9], "rev-vdW-DF2": [-9.5, -10.3, -10.8], "optB88-vdW": [-6.3, -7.7, -8.7], "HSE06-D3(BJ)": [-8.5, -9.5, -10.2], "ωB97M-V": [-7.5, -8.7, -9.5], "spread": [3.2, 2.6, 2.1]}}, "reactions": [{"equation": "O–H* + Ru(tmm)(CO)₃ → O–Ru(CO)₃(tmm·H)*"}, {"equation": "Ru(tmm)(CO)₃ → Ru(tmm)(CO)₂* + CO", "vibrations": "estimated", "over_its_transition_state_from_the_bound_molecule": {"log10_prefactor_per_second_at_250_C": 13.1, "log10_rate_constant_per_second": {"r²SCAN+rVV10": [-23.0, -16.1, -11.4], "rev-vdW-DF2": [-23.0, -16.1, -11.4], "optB88-vdW": [-22.1, -15.4, -10.8], "HSE06-D3(BJ)": [-25.1, -17.8, -12.8], "ωB97M-V": [-20.7, -14.2, -9.8], "spread": [4.4, 3.6, 3.0]}}, "log10_rate_per_site_per_second_if_it_were_the_only_reaction": {"r²SCAN+rVV10": [-31.1, -25.3, -21.3], "rev-vdW-DF2": [-32.5, -26.4, -22.2], "optB88-vdW": [-28.5, -23.2, -19.5], "HSE06-D3(BJ)": [-33.6, -27.3, -23.0], "ωB97M-V": [-28.2, -22.9, -19.3], "spread": [5.4, 4.4, 3.7]}}, {"equation": "[C₂H₃O₂]* + Ru(tmm)(CO)₃ → [C₂H₃O₂]Ru(tmm)(CO)₂* + CO, where the inhibitor's group is in square brackets", "vibrations": "estimated", "over_its_transition_state_from_the_bound_molecule": {"log10_prefactor_per_second_at_250_C": 13.4, "arrhenius_activation_energy_eV_at_250_C": {"r²SCAN+rVV10": 1.74, "rev-vdW-DF2": 1.74, "optB88-vdW": 1.68, "HSE06-D3(BJ)": 1.77, "ωB97M-V": 1.58}, "log10_rate_constant_per_second": {"r²SCAN+rVV10": [-7.4, -3.4, -0.7], "rev-vdW-DF2": [-7.4, -3.4, -0.7], "optB88-vdW": [-6.6, -2.8, -0.2], "HSE06-D3(BJ)": [-7.7, -3.7, -1.0], "ωB97M-V": [-5.4, -1.8, 0.6], "spread": [2.3, 1.9, 1.6]}}, "log10_reverse_rate_constant_per_second": {"r²SCAN+rVV10": [5.4, 6.7, 7.6], "rev-vdW-DF2": [5.1, 6.5, 7.4], "optB88-vdW": [5.4, 6.7, 7.5], "HSE06-D3(BJ)": [4.4, 5.9, 6.9], "ωB97M-V": [4.6, 6.1, 7.0], "spread": [1.0, 0.8, 0.7]}, "desorption_of_its_by_product": "at once", "log10_chance_that_a_colliding_molecule_reacts_before_it_leaves": {"r²SCAN+rVV10": [-19.7, -16.8, -14.7], "rev-vdW-DF2": [-21.1, -17.9, -15.7], "optB88-vdW": [-17.2, -14.7, -13.0], "HSE06-D3(BJ)": [-20.5, -17.4, -15.3], "ωB97M-V": [-17.1, -14.7, -13.0], "spread": [4.0, 3.2, 2.7]}, "log10_rate_per_site_per_second_if_it_were_the_only_reaction": {"r²SCAN+rVV10": [-15.5, -12.6, -10.6], "rev-vdW-DF2": [-16.9, -13.7, -11.5], "optB88-vdW": [-13.0, -10.6, -8.9], "HSE06-D3(BJ)": [-16.3, -13.2, -11.1], "ωB97M-V": [-12.9, -10.5, -8.9], "spread": [4.0, 3.2, 2.6]}}]}}, "on_the_layer_with_one_molecule_missing": {"the_layer_alone": {"room_above_the_roomiest_site_Å": 3.0, "gap_eV": {"r²SCAN+rVV10": 4.68, "HSE06-D3(BJ)": 5.75}, "band_edges_from_the_vacuum_eV": {"r²SCAN+rVV10": {"highest_filled": -5.97, "lowest_empty": -1.29}, "HSE06-D3(BJ)": {"highest_filled": -6.79, "lowest_empty": -1.04}}, "dipole_e_Å": 0.28}, "binding": {"value": {"quantity": "adsorption energy of the whole precursor, which is negative where it binds", "eV": {"r²SCAN+rVV10": -0.57, "HSE06-D3(BJ)": -0.61, "optB88-vdW": -0.77, "rev-vdW-DF2": -0.48, "ωB97M-V": -0.64}, "agreement": "The slab's 5 methods with dispersion agree on the sign, and span 0.29 eV, or 51% of r²SCAN+rVV10's value."}, "held_by": "no bond or hydrogen bond, going by distances", "shortest_distances_Å": {"its H to an inhibitor's O": 2.41}, "height_of_its_Ru_above_the_undisturbed_layer's_highest_heavy_atom_Å": 0.6, "bader_charge_of_the_bound_molecule_e": 0.01, "notes_on_the_results": {"doubts": ["The search met a form of the layer that lies 0.39 eV below the one that it was given, and its energies count from that."]}}, "reactions": [{"sort": "addition of the face's O–H to its tmm ligand and its Ru", "equation": "O–H* + Ru(tmm)(CO)₃ → O–Ru(CO)₃(tmm·H)*"}, {"sort": "loss of its CO to the gas", "equation": "Ru(tmm)(CO)₃ → Ru(tmm)(CO)₂* + CO"}, {"sort": "an attack at a lone pair of the inhibitor's O", "equation": "[C₂H₃O₂]* + Ru(tmm)(CO)₃ → [C₂H₃O₂]Ru(tmm)(CO)₂* + CO", "outcome": "DFT converged a saddle. On the way in between the inhibitors, the potential found no hump that lay above both its own top of the reaction and a level 1.1 eV under the gas.", "doubts": ["Some of these results are doubtful; see the notes after them."], "values": [{"quantity": "energy of the saddle, from the layer and the gas apart", "eV": {"r²SCAN+rVV10": 1.36, "HSE06-D3(BJ)": 1.35, "optB88-vdW": 1.14, "rev-vdW-DF2": 1.41, "ωB97M-V": 1.25}, "agreement": "The slab's 5 methods with dispersion agree on the sign, and span 0.27 eV, or 20% of r²SCAN+rVV10's value."}, {"quantity": "barrier, from the bound precursor to the saddle", "eV": {"r²SCAN+rVV10": 1.92, "HSE06-D3(BJ)": 1.96, "optB88-vdW": 1.91, "rev-vdW-DF2": 1.9, "ωB97M-V": 1.89}, "agreement": "The slab's 5 methods with dispersion span 0.07 eV, or 4% of r²SCAN+rVV10's value."}, {"quantity": "reaction energy with all the products on the surface, from the layer and the gas apart", "eV": {"r²SCAN+rVV10": 0.66, "HSE06-D3(BJ)": 0.57, "optB88-vdW": 0.42, "rev-vdW-DF2": 0.74, "ωB97M-V": 0.4}, "agreement": "The slab's 5 methods with dispersion agree on the sign, and span 0.34 eV, or 52% of r²SCAN+rVV10's value."}, {"quantity": "reaction energy with its last product in the gas, from the layer and the gas apart", "eV": {"r²SCAN+rVV10": 0.89, "HSE06-D3(BJ)": 0.83, "optB88-vdW": 0.72, "rev-vdW-DF2": 0.97, "ωB97M-V": 0.63}, "agreement": "The slab's 5 methods with dispersion agree on the sign, and span 0.34 eV, or 38% of r²SCAN+rVV10's value."}], "states": [{"state": "the reaction's top", "energy_eV": 1.36, "lengths_Å": {"Ru137–O119": 2.67, "Ru137–C148": 2.75}, "height_of_its_Ru_above_the_undisturbed_layer's_highest_heavy_atom_Å": 1.5, "bonded_neighbours_Å": {"O119": "C117 1.22", "Ru137": "C152 1.87, C150 1.87, C139 2.08, C141 2.14, C138 2.28, C140 2.28", "C148": "O149 1.13"}, "bader_charges_e": {"O119": -1.23, "Ru137": 0.91, "C148": 1.16}, "gap_eV": {"r²SCAN+rVV10": 3.04, "HSE06-D3(BJ)": 3.95}, "dipole_e_Å": -0.3}, {"state": "the products on the surface", "energy_eV": 0.66, "lengths_Å": {"Ru137–O119": 2.2, "Ru137–C148": 5.73}, "height_of_its_Ru_above_the_undisturbed_layer's_highest_heavy_atom_Å": 1.2, "bonded_neighbours_Å": {"O119": "C117 1.23, Ru137 2.20", "Ru137": "C152 1.87, C150 1.89, C139 2.07, C141 2.16, C140 2.25, C138 2.26, O119 2.20", "C148": "O149 1.13"}, "bader_charges_e": {"O119": -1.22, "Ru137": 0.95, "C148": 1.2}, "gap_eV": {"r²SCAN+rVV10": 3.15, "HSE06-D3(BJ)": 3.95}, "dipole_e_Å": -0.66}, {"state": "the surface without what leaves", "energy_eV": 0.89, "lengths_Å": {"Ru137–O119": 2.2}, "height_of_its_Ru_above_the_undisturbed_layer's_highest_heavy_atom_Å": 0.7, "bonded_neighbours_Å": {"O119": "C117 1.23, Ru137 2.20", "Ru137": "C152 1.87, C150 1.89, C139 2.07, C141 2.16, C140 2.25, C138 2.26, O119 2.20"}, "bader_charges_e": {"O119": -1.22, "Ru137": 0.95}, "gap_eV": {"r²SCAN+rVV10": 3.25, "HSE06-D3(BJ)": 4.05}, "dipole_e_Å": -0.62}], "positions_Å": {"the reaction's top": "C117 6.18 5.57 18.48; O119 6.30 5.49 19.69; Ru137 5.75 7.42 21.45; C138 5.24 6.14 23.26; C139 4.15 6.79 22.61; C140 3.76 6.32 21.33; C141 4.22 8.23 22.69; H142 5.61 6.54 24.20; H143 5.40 5.08 23.09; H144 2.99 6.86 20.79; H145 3.89 5.27 21.08; H146 3.48 8.81 22.16; H147 4.58 8.68 23.61; C148 7.98 5.86 21.90; O149 8.78 5.81 22.70; C150 7.10 8.48 22.20; O151 7.81 9.24 22.71; C152 5.52 8.60 20.02; O153 5.29 9.43 19.24"}, "notes_on_the_results": {"doubts": ["Its saddle wasn't followed down to the reactants and the products.", "The search met a form of the layer that lies 0.39 eV below the one that it was given, and its energies count from that."]}}], "rates": {"celsius": [150, 250, 350], "gas_pressure_Pa": 10, "log10_collisions_with_a_site_per_second": [4.2, 4.2, 4.1], "the_whole_molecule": {"vibrations": "estimated", "entropy_of_adsorption_J_per_mol_K_at_250_C_and_1_bar": -184, "desorption": {"log10_rate_constant_per_second": {"r²SCAN+rVV10": [12.1, "at once", "at once"], "rev-vdW-DF2": ["at once", "at once", "at once"], "optB88-vdW": [9.7, 11.2, 12.2], "HSE06-D3(BJ)": [11.6, 12.8, "at once"], "ωB97M-V": [11.3, 12.5, "at once"]}}, "log10_share_of_sites_taken_if_it_did_not_react": {"r²SCAN+rVV10": [-7.9, -9.0, -9.7], "rev-vdW-DF2": [-8.9, -9.8, -10.4], "optB88-vdW": [-5.5, -7.0, -8.1], "HSE06-D3(BJ)": [-7.4, -8.6, -9.4], "ωB97M-V": [-7.0, -8.3, -9.1], "spread": [3.4, 2.8, 2.3]}}, "reactions": [{"equation": "O–H* + Ru(tmm)(CO)₃ → O–Ru(CO)₃(tmm·H)*"}, {"equation": "Ru(tmm)(CO)₃ → Ru(tmm)(CO)₂* + CO"}, {"equation": "[C₂H₃O₂]* + Ru(tmm)(CO)₃ → [C₂H₃O₂]Ru(tmm)(CO)₂* + CO, where the inhibitor's group is in square brackets", "vibrations": "estimated", "over_its_transition_state_from_the_bound_molecule": {"log10_prefactor_per_second_at_250_C": 13.6, "arrhenius_activation_energy_eV_at_250_C": {"r²SCAN+rVV10": 1.89, "rev-vdW-DF2": 1.86, "optB88-vdW": 1.88, "HSE06-D3(BJ)": 1.93, "ωB97M-V": 1.86}, "log10_rate_constant_per_second": {"r²SCAN+rVV10": [-8.9, -4.6, -1.7], "rev-vdW-DF2": [-8.6, -4.4, -1.5], "optB88-vdW": [-8.8, -4.5, -1.6], "HSE06-D3(BJ)": [-9.4, -5.0, -2.0], "ωB97M-V": [-8.6, -4.3, -1.4], "spread": [0.8, 0.7, 0.6]}}, "log10_reverse_rate_constant_per_second": {"r²SCAN+rVV10": [4.1, 5.7, 6.8], "rev-vdW-DF2": [4.4, 5.9, 6.9], "optB88-vdW": [3.9, 5.5, 6.6], "HSE06-D3(BJ)": [3.1, 4.8, 6.0], "ωB97M-V": [2.3, 4.2, 5.5], "spread": [2.1, 1.7, 1.4]}, "desorption_of_its_by_product": {"log10_rate_constant_per_second": {"r²SCAN+rVV10": ["at once", "at once", "at once"], "rev-vdW-DF2": ["at once", "at once", "at once"], "optB88-vdW": [12.4, 12.8, "at once"], "HSE06-D3(BJ)": [12.8, "at once", "at once"], "ωB97M-V": ["at once", "at once", "at once"]}}, "log10_chance_that_a_colliding_molecule_reacts_before_it_leaves": {"r²SCAN+rVV10": [-21.0, -17.8, -15.6], "rev-vdW-DF2": [-21.7, -18.3, -16.0], "optB88-vdW": [-18.4, -15.7, -13.8], "HSE06-D3(BJ)": [-21.0, -17.8, -15.5], "ωB97M-V": [-19.8, -16.8, -14.7], "spread": [3.3, 2.6, 2.2]}, "log10_rate_per_site_per_second_if_it_were_the_only_reaction": {"r²SCAN+rVV10": [-16.8, -13.6, -11.4], "rev-vdW-DF2": [-17.5, -14.2, -11.9], "optB88-vdW": [-14.2, -11.5, -9.7], "HSE06-D3(BJ)": [-16.8, -13.6, -11.4], "ωB97M-V": [-15.6, -12.6, -10.6], "spread": [3.3, 2.7, 2.2]}}]}}, "run_times": ["annealing of the layer with the learned potential PET-MAD and D3(BJ), 2 runs (136 to 141 atoms): 583 to 832 s each on 16 vCPUs (AMD EPYC, Intel Xeon).", "search for the precursor's poses on the layer with the learned potential PET-MAD and D3(BJ), 2 runs (153 to 158 atoms): 822 to 1,139 s each on 16 vCPUs (AMD EPYC, Intel Xeon).", "search for the precursor's reaction in the layer with the learned potential PET-MAD and D3(BJ), 6 runs (153 to 158 atoms): 1,493 to 6,977 s each on 16 vCPUs (AMD EPYC, Intel Xeon).", "r²SCAN+rVV10 relaxation of a molecule in the DFT code, with the learned potential PET-MAD choosing the steps, 2 runs (2 to 17 atoms): 14 to 42 s each on 8 vCPUs (AMD EPYC).", "r²SCAN+rVV10 single point of a molecule in the DFT code, with a search for lower electronic states, 2 runs (2 to 17 atoms): 18 to 45 s each on 8 vCPUs (AMD EPYC).", "r²SCAN+rVV10 relaxation, with the learned potential PET-MAD choosing the steps, 22 runs (136 to 158 atoms): 24 to 200 s each on 16 vCPUs (AMD EPYC, Intel Xeon).", "anneals by molecular dynamics, and relaxations with a learned potential, and not DFT, 7 runs (153 to 158 atoms): 46 to 159 s each on one shared H100.", "r²SCAN+rVV10 single point, with a search for lower electronic states, 17 runs (136 to 158 atoms): 64 to 409 s each on 16 vCPUs (AMD EPYC, Intel Xeon).", "r²SCAN+rVV10 held relaxation, with the learned potential PET-MAD choosing the steps, 2 runs (153 to 158 atoms): 106 to 109 s each on 16 vCPUs (AMD EPYC).", "r²SCAN+rVV10 search for a saddle in the DFT code, with the learned potential PET-MAD choosing the steps, 6 runs (153 to 158 atoms): 82 to 461 s each on 16 vCPUs (AMD EPYC, Intel Xeon).", "rev-vdW-DF2 single point, with a search for lower electronic states, 2 runs (136 to 141 atoms): 55 to 57 s each on 16 vCPUs (AMD EPYC).", "optB88-vdW single point, with a search for lower electronic states, 2 runs (136 to 141 atoms): 60 to 63 s each on 16 vCPUs (AMD EPYC).", "HSE06-D3(BJ) single point, with a search for lower electronic states, 2 runs (136 to 141 atoms): 14 to 24 s each on one H200.", "ωB97M-V single point, with a search for lower electronic states, 2 runs (136 to 141 atoms): 32 to 37 s each on one H200.", "rev-vdW-DF2 single point of a molecule in the DFT code, with a search for lower electronic states, 2 runs (2 to 17 atoms): 12 to 36 s each on 8 vCPUs (AMD EPYC).", "optB88-vdW single point of a molecule in the DFT code, with a search for lower electronic states, 2 runs (2 to 17 atoms): 10 to 38 s each on 8 vCPUs (AMD EPYC).", "HSE06-D3(BJ) single point of a molecule in the DFT code, with a search for lower electronic states (17 atoms): 16 s on one H200.", "ωB97M-V single point of a molecule in the DFT code, with a search for lower electronic states (17 atoms): 24 s on one H200.", "HSE06-D3(BJ) single point of a molecule in the DFT code, with a search for lower electronic states (2 atoms): 11 s on 8 vCPUs (AMD EPYC).", "ωB97M-V single point of a molecule in the DFT code, with a search for lower electronic states (2 atoms): 28 s on 8 vCPUs (AMD EPYC).", "rev-vdW-DF2 single points on 8 structures in the DFT code, with a search for lower electronic states (158 atoms): 312 s on 16 vCPUs (AMD EPYC).", "optB88-vdW single points on 8 structures in the DFT code, with a search for lower electronic states (158 atoms): 553 s on 16 vCPUs (AMD EPYC).", "HSE06-D3(BJ) single points on 8 structures in the DFT code, with a search for lower electronic states (158 atoms): 2,034 s on 16 vCPUs (AMD EPYC).", "ωB97M-V single points on 8 structures in the DFT code, with a search for lower electronic states (158 atoms): 6,275 s on 16 vCPUs (AMD EPYC).", "rev-vdW-DF2 single points on 7 structures in the DFT code, with a search for lower electronic states (153 atoms): 338 s on 16 vCPUs (AMD EPYC).", "optB88-vdW single points on 7 structures in the DFT code, with a search for lower electronic states (153 atoms): 609 s on 16 vCPUs (Intel Xeon).", "HSE06-D3(BJ) single points on 7 structures in the DFT code, with a search for lower electronic states (153 atoms): 90 s on one H100.", "ωB97M-V single points on 7 structures in the DFT code, with a search for lower electronic states (153 atoms): 4,557 s on 16 vCPUs (AMD EPYC)."]}